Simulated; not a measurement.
{"formula": "PbSnBr4", "space_group": "P2/m", "property": "refractive index and optical absorption", "method": {"name": "r²SCAN with spin–orbit coupling, by independent particles, with the shift that would give HSE06's gap without the coupling, and without excitons, local fields or phonons", "program": "dft", "known_error": "In our tests it missed 15 measured gaps of compounds of Tl, Pb or Bi by 0.4 eV on average, mostly too low, and eight refractive indices were 4% too high."}, "notes": ["Each transition is smeared by 0.1 eV, which limits how well an onset is placed.", "Local fields would lower the index and the absorption most for light polarised perpendicular to its layers. In our tests on four layered semiconductors, that index less the one within the layers was 0.2 to 0.6 too high, so a large birefringence may be half the real one, and a small one many times too small or of the wrong sign.", "In our tests on five halides of Tl or Pb, HSE06's gap with the coupling was 0.4 to 1.0 eV narrower than the measured one.", "The remaining notes are on the crystal's structure and ground state.", "Without spin–orbit coupling, the gap in r²SCAN+rVV10 of a halide of Tl or Pb is typically about 10% too narrow.", "With spin–orbit coupling a gap in r²SCAN+rVV10 is usually too narrow, so it needn't be nearer the real one than the gap without."], "structure": {"cell": {"a": 6.31, "b": 4.349, "c": 7.53, "beta": 90.01}, "sites": [["Pb", "1a", 0, 0, 0], ["Sn", "1f", 0, 0.5, 0.5], ["Br", "2m", 0.2637, 0, 0.3377], ["Br", "2n", 0.2672, 0.5, 0.8291]], "relaxed_in": "r²SCAN+rVV10", "starting_structure": "a calculated one from the Alexandria database"}, "values": {"refractive_index_at_long_wavelengths": 2.29, "electronic_permittivity": 5.26, "refractive_index_at_589_nm": 2.46, "refractive_index_at_589_nm_by_polarisation": {"along a": 2.38, "along b": 2.49, "along c": 2.49}, "birefringence_at_long_wavelengths": 0.092, "birefringence_at_589_nm": 0.112, "abbe_number": null, "onset_of_direct_absorption_at_1_per_μm_eV": 2.75, "onset_above_band_gap_eV": 0.31, "onset_of_direct_absorption_at_10_per_μm_eV": 3.61, "direct_absorption_at_589_nm_per_μm": 0, "efficiency_of_an_ideal_solar_cell_0.5_μm_thick_by_direct_absorption_percent": 7.4}, "ground_state": {"method": "r²SCAN+rVV10", "program": "dft", "energy_above_hull_meV_per_atom": 48, "magnetic_order": "none"}, "notes_on_the_results": {"notes": ["Every transition is moved up by 0.44 eV, which without the coupling would make the least direct gap 2.92 eV, as in HSE06. The coupling narrows r²SCAN's least direct gap by 0.31 eV, to 2.17 eV, which the shift makes 2.61 eV. It narrows r²SCAN's band gap by 0.29 eV, and the same change turns the 2.73 eV in HSE06 into 2.44 eV.", "Some polarisation reaches 1 per μm at 2.69 eV, and at 2.80 eV all of them do, a spread of 0.10 eV. The first polarisation lies at 3° from a and the last along b, 90° apart.", "Up to 10 eV, the mean ε₂, smoothed by 0.1 eV, has a peak of 9.6 at 4.9 eV.", "The mean index rises by 0.1644 from 656 to 486 nm, for an Abbe number of 8.9, which doesn't count, since the crystal absorbs at or near those wavelengths.", "Sunlight (AM1.5G) offers 7.0 mA/cm² above the band gap of 2.44 eV, of which a film 500 nm thick on a mirror, with no reflection at its front, absorbs 3.8 by direct transitions. With only the radiative loss of a perfect absorber with that gap, a film's efficiency would be 7.4%.", "Without the coupling, by the same functional and shift, absorption would reach 1 per μm at 3.18 eV, which is 0.45 eV above its band gap of 2.73 eV; the spread between polarisations would be 0.45 eV; the index at 589 nm would be 2.39; the Abbe number would be 12.3; a film's efficiency would be 3.3%."]}, "run_times": {"this_property": ["r²SCAN single point, 2 runs (6 atoms): 8 s (48 k-points) and 19 s (180 k-points) on 4 vCPUs (Intel Xeon).", "r²SCAN single point with band energies, 2 runs (6 atoms, 48 k-points): 9 s (bands at 26 k-points) and 17 s (bands at 102 k-points) on 4 vCPUs (Intel Xeon).", "HSE06 single point with band energies (6 atoms, 48 k-points, bands at 4 k-points): 11 s on 16 vCPUs (Intel Xeon).", "r²SCAN+SOC single point with band energies (6 atoms, 48 k-points, with a search for the band edges over many further k-points): 9 s on 16 vCPUs (Intel Xeon).", "r²SCAN+SOC single point with independent-particle optics (6 atoms, 96 k-points, 2,592-point k-mesh for the optics, 128 bands): 6.1 min on 16 vCPUs (Intel Xeon).", "r²SCAN single point with independent-particle optics (6 atoms, 96 k-points, 2,592-point k-mesh for the optics, 64 bands): 27 s on 16 vCPUs (Intel Xeon).", "r²SCAN single point with independent-particle optics (6 atoms, 90 k-points, 45-point k-mesh for the optics, 64 bands, k·p interpolation between the k-points): 38 s on 4 vCPUs (Intel Xeon).", "Together these used 1.9 vCPU-hours."]}}